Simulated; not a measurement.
{"defect": "a dangling bond on As, backed by two Ga and one Al", "passivant": "SH", "place": "1.0 Å into the GaAs from interface 2, the lower As-terminated (001) face of GaAs under Al₂O₃", "stack": "Al₂O₃ on As-terminated GaAs(001)", "series": ["one dangling bond's passivants (at H107, a dangling bond on As, backed by two Ga and one Al) in a stack of Al₂O₃ on As-terminated GaAs(001), by the passivant", "SH on the dangling bonds in a stack of Al₂O₃ on As-terminated GaAs(001)"], "model": "The clean cell has 242 atoms and is 11.3 × 11.3 Å in the plane. It repeats 19 Å of GaAs and 12 Å of amorphous Al₂O₃, with no vacuum. The cell is a periodic stack of 19 Å of GaAs(001), at its own r²SCAN lattice in the plane, and 12 Å of amorphous Al₂O₃, of about 3.1 g/cm³. The channel's two faces have 12 As–Al and 4 As–H bonds, and 4 As–As between their own atoms. The film has just enough oxygen to close every shell. The learned potentials NEP89 and PET-MAD melted the film and cooled it over about 110 ps, with restraints that kept the faces' chosen bonds, the layers and a small dipole, and kept it from crystallising. It was chosen from several such quenches for a clean gap and a weak field in the channel, in r²SCAN. r²SCAN made and undid 24 defects in it, to let it settle, and relaxed its atoms and its period. A real interface has many local structures, and this is only one model. Its faces' As was allowed to bond to the film's metal but not to O, which sets a large dipole. Eight As atoms there are threefold. In HSE06 the film's bands, and probably its defects' levels with them, lie 1.0 eV lower against the channel than on a cation-terminated (001) face, and the barrier for electrons is 0.4 eV in place of 1.4. Measured barriers are nearer the latter.", "method": "Plane-wave PAW DFT in our DFT code, with waves that fade out about a cutoff of 510 eV and end at 561, the one k-point (¼, ¼, ¼) and 0.01 eV of Gaussian smearing. The meta-GGA r²SCAN and the screened hybrid HSE06 each relaxed all the atoms, at a fixed lattice. The learned potential PET-MAD, which knows no charge, relaxed 10 starts of the bare defect and 52 with the passivant, and proposed their forms. Rough neutral single points, and then the relaxed states' orbitals, suggested which charges could be stable with the Fermi level between about -1.6 and 1.8 eV on HSE06's scale below. No charge past ±4 was tried, nor past ±2 in a cell that differs from the clean one only by an O atom or an added H. r²SCAN relaxed the likeliest forms, and any that were built by rule, with the charge +1, 0 or −1 when bare and 0 with the passivant. In each charge that the passivated one held, it also relaxed any new form among the lowest two that another learned potential found from those forms and 32 or more distortions. For the passivated defect that search had two rounds, whose starts and forms are counted together, repeats included. The second had more and other distortions, and handed up to twice as many forms to r²SCAN. HSE06 relaxed the lowest of them, and further starts. Each charge's lowest state was then solved again with a free spin and a search for lower electronic states. A charge counts only if it stays at the defect, and its periodic images are removed by this study's own solution of Komsa and Pasquarello's model for layered dielectrics. The single points are only of the charges that HSE06 holds. So small a cell can't show a shallow level. A layer's band edges are calculated apart, in the same functional on a k-mesh, and lined up by the potential at its inner atoms. They are the bulk material's, and lack a thin layer's confinement, though a monolayer's are those of the lone sheet. A crystal's have r²SCAN's shift from spin–orbit coupling, which nothing else has, and a glass's lie in the tails of its bands. No energy has vibrations or temperature.", "known_errors": "Against 10 measured activation energies of H₂'s reaction with dangling bonds and of the H's loss, with zero-point terms, HSE06 was 0.35 eV off on average (16% of their size). That missed our marks, but beat predicting no change between like cases. The others' mean misses were: HISS 0.36 eV (17%), r²SCAN 0.39 eV (18%). At the Si and Ge of a channel, its barriers counted from H₂ in the gas were on average 0.33 eV too low (21%), and its energies to free an H atom 0.48 eV too high (18%). Some of the measured barriers count from H₂ dissolved in the oxide, which could move that first error by 0.1 eV (6%) either way. Those are all in Si, SiGe, SiC or SiO₂, and no other material's, passivant's or step's energy was checked. r²SCAN's anharmonic X–H stretches were on average 2.6% from 12 measured ones, some of them on free surfaces. That failed our check, as it did no better between like cases than predicting no change. Against 10 measured levels of dangling bonds at Si and SiC under SiO₂, HSE06 was 0.58 eV off on average (28% of the gap). That failed our check, as it did no better between like cases than predicting no change. On Si its +1/0 levels were on average 0.31 eV too low (28%), and its 0/−1 levels 0.13 eV too high (12%). On SiC those of a C adatom over a second-layer C, which may not be the measured centre, were 2.01 eV too high (62%). Against 46 measured levels of main-group defects in bulk crystals, placed in the middle of such stacks' channels, HSE06 gave a value for 43, and was 0.13 eV off on average (7% of the gap). That missed our marks, but beat predicting no change between like cases. Against 24 measured levels of transition metals placed likewise, HSE06 was 0.18 eV off on average (13% of the gap). That passed our check. Against 9 measured levels in insulators, which are less surely assigned, HSE06 gave a value for 7, and was 0.54 eV off on average (8% of the insulator's calculated gap), mostly too low. That missed our marks, but beat predicting no change between like cases. Against 36 measured valence offsets at insulators, HSE06 was 0.73 eV off on average (36% of their size), mostly too low. That missed our marks, but beat predicting no change between like cases. HSE06's isotropic hyperfine couplings were a median of 22% from 9 measured ones. That missed our marks, but beat predicting no change between like cases. This stack's HSE06 barrier for holes from GaAs into amorphous Al₂O₃, as a mean over its interfaces, is 1.01 eV (36%) over the median of 3 laboratories' measurements, which span 0.7 eV. This stack's HSE06 barrier for electrons from the valence edge of GaAs into amorphous Al₂O₃, as a mean over its interfaces, is 1.87 eV (54%) under the median of 2 laboratories' measurements. A 4×4 k-mesh moved r²SCAN's formation energies of seven defects by up to 0.03 eV (about 1%) in a stack on Si that is 12 Å wide, and a Si vacancy's by 0.18 eV (about 5%) in one of 11 Å. The search for forms had one round unless the method says two, and it can miss a lower one, above all in a glass. After one round, a harder search put some charge over 0.1 eV lower in r²SCAN in 18 of 70 random defects, by 0.55 eV on average (19% of those formation energies) and up to 1.3. After two, a third round did so in 8 of 50 others, by 0.47 eV on average (23% of those formation energies) and up to 1.0. A state with fewer than two unpaired electrons had our DFT code's light search for lower electronic states, and its standard one lowered none of 180 such states. In 139 defects, VASP's r²SCAN levels on the same structures differed by 0.02 eV on average (0.8% of the first layer's HSE06 gap). In 73 cases drawn at random, a wider search from another seed found a passivated form over 0.1 eV lower in r²SCAN for 21, by up to 3.44 eV (74% of its binding energy). In 69 cases, VASP's r²SCAN binding energy on the same structures differed by 0.03 eV on average (0.5%).", "notes": ["The stack was built round an H atom at this site, so a larger passivant may have less room than one that was there as the insulator grew.", "In each charge the search preferred forms in which the passivant stays as a cap on that atom. One with other bonds can be lower.", "In HSE06 the passivant isn't only a cap, as it also bonds to other atoms: in charge 0, Al184. Such a charge's energies aren't those of one bond.", "With the passivant: No other charge was run, as no form had an orbital at the defect that could take one in that range. This cell can't show a shallow level."], "conventions": "Edges, levels and orbitals count from each functional's own valence edge of GaAs, where that layer comes nearest to the bare defect. A built-in field makes that edge vary with depth, which moves any energy that changes the charge. A binding energy is what it takes to remove the passivant, and a reaction energy is negative where passivation gives energy off. A solid element has its r²SCAN structure, a dense k-mesh, and no spin unless it's Cr, Mn, Fe, Co or Ni. An energy at an edge or at mid-gap has the Fermi level there in GaAs, and each defect in its lowest held charge. Atoms keep their numbers in the clean stack, added ones follow those, and z runs across the layers. Each near atom is at its periodic image nearest the defect, so a bond may cross the cell's edge. An IAO charge is an atom's charge in our DFT code's intrinsic atomic orbitals.", "band_edges_eV": {"HSE06": {"GaAs": {"valence": 0.0, "conduction": 1.25}, "amorphous Al₂O₃": {"valence": -3.64, "conduction": 1.79}}, "HISS": {"GaAs": {"valence": 0.0, "conduction": 1.62}, "amorphous Al₂O₃": {"valence": -4.22, "conduction": 2.29}}, "TASK": {"GaAs": {"valence": 0.0, "conduction": 1.56}, "amorphous Al₂O₃": {"valence": -3.36, "conduction": 2.76}}, "r²SCAN": {"GaAs": {"valence": 0.0, "conduction": 0.85}, "amorphous Al₂O₃": {"valence": -3.06, "conduction": 1.32}}, "G₀W₀ from HSE06, in the bulk crystal, on HSE06's scale, with no like correction to the defect's levels": {"known_error": "G₀W₀'s edges aren't shown to be better than the hybrids'. It has no vertex terms or vibrations, its gap of Si is 1.41 eV, or 26% over the 1.12 measured at room temperature, and a start from r²SCAN made seven crystals' gaps 6 to 15% narrower.", "GaAs": {"valence": -0.58, "conduction": 0.91}}}, "binding_energy_eV": {"against a free SH radical": {"at the valence edge": {"HSE06": 0.5, "HISS": 0.4, "r²SCAN": 1.0}, "at mid-gap": {"HSE06": 1.12, "HISS": 1.21, "r²SCAN": 1.42}, "at the conduction edge": {"HSE06": 1.42, "HISS": 1.3, "r²SCAN": 1.72}}}, "reaction_energy_at_mid-gap_eV": {"exchanging atoms with orthorhombic S₈ and H₂ molecules": {"HSE06": 0.22, "HISS": 0.02, "r²SCAN": 0.02}, "from H₂S, giving off 1/2 H₂": {"HSE06": 0.65, "HISS": 0.52, "r²SCAN": 0.3}}, "effect on the gap of GaAs": {"bare, it has a deep level in the gap; with the passivant, it is neutral across the gap": ["HSE06", "HISS", "r²SCAN"]}, "lowest_held_charges_as_the_Fermi_level_rises_through_that_gap": {"bare": {"HSE06": ["+1", "−1"], "HISS": ["+1", "−1"], "TASK": ["+1", "−1"], "r²SCAN": ["+1", "−1"]}, "passivated": {"HSE06": ["0"], "HISS": ["0"], "r²SCAN": ["0"]}}, "charge_transition_levels_eV": {"bare": {"+1/−1": {"HSE06": 1.09, "HISS": 1.26, "TASK": 0.89, "r²SCAN": 0.79}}, "passivated": "No deep level was found."}, "agreement_of_the_functionals": {"spread_of_the_binding_energy_at_mid-gap": "0.30 eV, or 27% of HSE06's binding energy", "all_give_the_reaction_with_the_elements_one_sign": true, "all_give_one_effect_on_the_gap": true}, "bare_at_mid-gap_in_HSE06": [{"charge": "+1", "net_spin_moment_mu_B": 0, "atoms": [{"atom": "As3", "bonds_angstrom": {"As6": 2.483, "Ga11": 2.491, "Ga12": 2.519, "Al184": 2.774}, "bond_angles_degrees": [92.9, 99.7, 102.8, 107.6, 117.2, 132.5], "iao_charge": -0.08, "iao_charge_in_the_clean_stack": -0.13}], "new_bonds_angstrom": {"As3–As6": 2.48}, "largest_move_of_a_host_atom_angstrom": {"within 5 Å": 1.23, "beyond": 0.12}, "included_correction_for_periodic_images_eV": 0.04}], "passivated_in_HSE06": [{"charge": "0", "net_spin_moment_mu_B": 0, "atoms": [{"atom": "S243", "bonds_angstrom": {"H244": 1.351, "As3": 2.263, "Al184": 2.389}, "bond_angles_degrees": [103.5, 103.8, 104.2], "iao_charge": -0.04}, {"atom": "H244", "bonds_angstrom": {"S243": 1.351}, "iao_charge": 0.13}, {"atom": "As3", "bonds_angstrom": {"S243": 2.263, "Ga11": 2.442, "Ga12": 2.463}, "bond_angles_degrees": [83.1, 97.1, 105.4], "iao_charge": -0.08, "iao_charge_in_the_clean_stack": -0.13}, {"atom": "Al184", "bonds_angstrom": {"O196": 1.852, "O125": 1.877, "O215": 1.891, "O181": 1.904, "O208": 1.91, "S243": 2.389}, "iao_charge": 1.16, "iao_charge_in_the_clean_stack": 1.18}], "new_bonds_angstrom": {"As3–S243": 2.26, "Al184–S243": 2.39, "S243–H244": 1.35}, "broken_bonds_angstrom": {"As3–Al184": 3.66}, "largest_move_of_a_host_atom_angstrom": {"within 5 Å": 1.36, "beyond": 0.28}, "included_correction_for_periodic_images_eV": 0.0, "near_atoms_angstrom": {"S243": [-0.57, 0.06, -0.53], "H244": [-0.58, -1.17, 0.03], "As3": [1.15, 1.11, 0.5], "Al184": [0.23, -0.32, -2.75], "Ga12": [2.04, -0.86, 1.68], "Ga11": [-0.62, 1.98, 1.93], "O125": [2.08, -0.14, -2.46], "O196": [0.22, -2.15, -2.49], "O208": [0.24, 1.59, -2.89], "O215": [-1.61, -0.5, -3.15], "As24": [-2.25, 0.47, 2.97], "As6": [-2.55, -2.8, -0.11], "As17": [0.51, -2.32, 3.0], "As2": [2.75, -2.67, 0.2], "Al221": [2.15, 1.68, -2.72], "Ga16": [-3.55, -0.92, 1.24], "Al180": [-1.63, -2.51, -2.6], "Ga9": [-0.97, -3.71, 1.48], "O116": [2.15, 3.44, -2.18], "O181": [0.37, -0.44, -4.64], "As20": [3.53, 0.57, 3.06], "As19": [0.68, 3.44, 3.34]}}], "hydrogen's_vibrations_in_r²SCAN": {"charge": "0", "stretches_with_only_that_bond's_atoms_moving_per_cm": [{"bond": "S243–H244", "length_angstrom": 1.359, "with_H": {"harmonic": 2424, "anharmonic_fundamental": 2251}, "with_D": {"harmonic": 1740, "anharmonic_fundamental": 1652}}]}, "higher_forms_with_the_passivant": {"charge 0": {"r²SCAN": [{"eV_higher": 0.09, "net_spin_moment_mu_B": 0, "new_bonds_angstrom": {"As3–S243": 2.28, "Al184–S243": 2.43, "S243–H244": 1.35}, "broken_bonds_angstrom": {"As3–Al184": 3.63}}]}}, "run_times": ["r²SCAN relaxation in our DFT code, 7 runs (241 to 242 atoms): 146 to 2,433 s each on 16 vCPUs (AMD EPYC, Intel Xeon).", "search of the defect's forms with the learned potential PET-MAD, 3 runs (241 to 243 atoms): 136 to 379 s each on 16 vCPUs (AMD EPYC, Intel Xeon).", "r²SCAN single point with a search for lower states in our DFT code, 3 runs (241 to 242 atoms): 100 to 299 s each on 32 vCPUs (AMD EPYC, AMD EPYC 9755, Intel Xeon).", "r²SCAN rough single points on the proposed forms in our DFT code, 5 runs (241 to 243 atoms): 40 to 219 s each on 16 vCPUs (AMD EPYC, AMD EPYC 9755, Intel Xeon).", "r²SCAN relaxation in our DFT code, 8 runs (241 to 243 atoms): 14 to 39 s each on one H100.", "HSE06 relaxation in our DFT code (242 atoms): 32 s on one H200.", "HSE06 single point with a search for lower states in our DFT code (242 atoms): 48 s on one H200.", "HSE06 relaxation in our DFT code, 5 runs (241 atoms): 251 to 2,585 s each on 32 vCPUs (AMD EPYC, AMD EPYC 9755, Intel Xeon).", "HSE06 single point with a search for lower states in our DFT code, 3 runs (241 to 243 atoms): 46 to 47 s each on one H100.", "HISS single point with a search for lower states in our DFT code (241 atoms): 891 s on 32 vCPUs (AMD EPYC).", "HISS single point with a search for lower states in our DFT code (242 atoms): 74 s on one H200.", "HISS single point with a search for lower states in our DFT code, 2 runs (241 to 243 atoms): 62 to 67 s each on one H100.", "TASK single point with a search for lower states in our DFT code, 3 runs (241 to 242 atoms): 99 to 339 s each on 32 vCPUs (AMD EPYC, AMD EPYC 9755).", "relaxations with a learned potential, and not DFT, 2 runs (243 atoms): 6 to 13 s each on one shared H100.", "r²SCAN single point with a search for lower states in our DFT code (243 atoms): 15 s on one H100.", "HSE06 relaxation in our DFT code (243 atoms): 23 s on one H100.", "r²SCAN displacements of hydrogen in our DFT code (243 atoms): 479 s on 16 vCPUs (Intel Xeon 6975P-C)."]}